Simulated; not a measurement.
{"formula": "FeSn2V3(PO4)6", "space_group": "P1", "property": "magnetic ground state among collinear orders", "method": {"name": "r²SCAN+U (U = 2.5 eV on Fe and 1 eV on V)", "program": "dft", "known_error": "On oxides and halides with a U in our tests, it told rightly whether a magnet has a net moment or is an antiferromagnet in 158 of 184, missed measured ordered moments by 0.3 μB on average, and gave an order to 10 of 11 that really have none. Its competing phases and elements may have used any of our builds. Put on one zero, their energies agreed within 0.13 meV per atom in nine of ten, but about one magnetic run in fifty ended in another state."}, "notes": ["The moments are spins alone, and a site's is that within a sphere whose radius is about 0.4 of its atom's shortest bond.", "A label such as V2 counts that element's sites, in the structure's order.", "The values with spin–orbit coupling rest on a further run, with no atom moved and the spins started along c. All the others leave it out.", "In our tests on oxides, the gap in r²SCAN with a U missed measured ones by 0.5 eV on average, and was about as often too wide as too narrow.", "With a U, an order of the d orbitals can distort a crystal far more than it really does."], "caution": "Some of these results are doubtful; see the notes after them.", "structure": {"cell": {"a": 8.33, "b": 8.334, "c": 9.069, "alpha": 90.2, "beta": 117.15, "gamma": 119.87}, "sites": [["Fe", "1a", 0, 0, 0], ["Sn", "1a", 0.2653, 0.1308, 0.4091], ["Sn", "1a", 0.3366, 0.6699, 0.0248], ["V", "1a", 0.0205, 0.5119, 0.5404], ["V", "1a", 0.6141, 0.3041, 0.9201], ["V", "1a", 0.6256, 0.8187, 0.4313], ["P", "1a", 0.0986, 0.4122, 0.2281], ["P", "1a", 0.1069, 0.2003, 0.725], ["P", "1a", 0.528, 0.906, 0.729], ["P", "1a", 0.533, 0.1259, 0.2285], ["P", "1a", 0.811, 0.6877, 0.2231], ["P", "1a", 0.8127, 0.6199, 0.726], ["O", "1a", 0.0591, 0.1803, 0.8715], ["O", "1a", 0.0688, 0.2121, 0.2037], ["O", "1a", 0.1037, 0.4581, 0.3939], ["O", "1a", 0.1455, 0.3939, 0.6937], ["O", "1a", 0.2998, 0.7547, 0.6882], ["O", "1a", 0.3103, 0.2029, 0.779], ["O", "1a", 0.3211, 0.5682, 0.2525], ["O", "1a", 0.3345, 0.1282, 0.2005], ["O", "1a", 0.4835, 0.9217, 0.2423], ["O", "1a", 0.541, 0.9059, 0.568], ["O", "1a", 0.5573, 0.1484, 0.0734], ["O", "1a", 0.5786, 0.1089, 0.7939], ["O", "1a", 0.6619, 0.4582, 0.7693], ["O", "1a", 0.6619, 0.5105, 0.0639], ["O", "1a", 0.665, 0.7453, 0.2329], ["O", "1a", 0.6732, 0.652, 0.5667], ["O", "1a", 0.6908, 0.88, 0.8792], ["O", "1a", 0.7305, 0.2734, 0.4004], ["O", "1a", 0.922, 0.0349, 0.5541], ["O", "1a", 0.9288, 0.4168, 0.0673], ["O", "1a", 0.9298, 0.6578, 0.3933], ["O", "1a", 0.9313, 0.5513, 0.6797], ["O", "1a", 0.9851, 0.8598, 0.1987], ["O", "1a", 0.9942, 0.8028, 0.8824]], "relaxed_in": "r²SCAN+U (U = 2.5 eV on Fe and 1 eV on V)", "starting_structure": "a calculated one from the Materials Project"}, "values": {"magnetic_order": "antiferromagnetic", "kind_of_order_is_decided_in_this_method": true, "net_moment_μB_per_formula_unit": 0.0, "site_moments_μB": {"Fe": [3.96, -3.96], "V2": [0.79, -0.79], "V1": [0.83, -0.83], "V3": [1.48, -1.48], "O22": [0.04, -0.04], "O23": [0.04, -0.04], "O8": [0.04, -0.04], "O2": [0.03, -0.03], "O17": [0.1, -0.1], "O24": [0.1, -0.1], "O1": [0.1, -0.1], "O12": [0.04, -0.04]}, "with_spin_orbit": {"sizes_of_spin_moments_μB": {"Fe": 3.96, "V": {"from": 0.79, "to": 1.48}}}, "without_it_on_the_same_k_points": {"sizes_of_spin_moments_μB": {"Fe": 3.96, "V": {"from": 0.79, "to": 1.48}}}, "list_of_orders": [{"order": "the ground state's order (spins opposed in all of the Fe–V3 pairs at 4.38 Å, none of the V1–V2 pairs at 4.78 Å, all of the V1–V3 pairs at 4.82 Å and none of the Fe–V2 pairs at 4.82 Å)", "energy_meV_per_magnetic_atom": -3.4}, {"order": "spins opposed in all of the Fe–V3 pairs at 4.38 Å, none of the V1–V2 pairs at 4.78 Å, all of the V1–V3 pairs at 4.82 Å and all of the Fe–V2 pairs at 4.82 Å", "energy_meV_per_magnetic_atom": -2.8}, {"order": "spins opposed in all of the Fe–V3 pairs at 4.38 Å, all of the V1–V2 pairs at 4.78 Å, all of the V1–V3 pairs at 4.82 Å and all of the Fe–V2 pairs at 4.82 Å", "energy_meV_per_magnetic_atom": -2.4}, {"order": "parallel spins", "energy_meV_per_magnetic_atom": 0}]}, "ground_state": {"method": "r²SCAN+U", "program": "dft", "energy_above_hull_meV_per_atom": 58}, "notes_on_the_results": {"notes": ["By their coarse meshes of k-points, the list's energies can be several meV off.", "The crystal's relaxation began in space group R3 with 36 atoms in the primitive cell, and didn't keep that symmetry.", "Spins are opposed in all of the Fe–V3 pairs at 4.38 Å and in none of the V1–V2 pairs at 4.78 Å. The spins form (012) layers 1.3 to 1.7 Å apart, two up and two down.", "This is the lowest state found from 33 collinear starts. The list's distances and energies, per Fe or V atom, are from rougher runs with fewer k-points, on the structure relaxed from parallel spins. With the two compared states relaxed and with the full k-points, this state lies 3.5 meV per Fe or V atom below parallel spins. The list leaves out further states, from −2.2 up.", "The electrons with a U may settle in several states, and this is the lowest that a search found in this cell. The orbitals with a U have less symmetry than the starting structure, and the atoms were free to follow. A run that starts from free atoms' orbitals, with high parallel spins, ends instead in a metal. Before DFT's relaxation, which may have begun from a structure that a learned potential had relaxed, that lies 4 meV per atom above the lowest state that a search of the orbitals finds."]}}